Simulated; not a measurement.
{"formula": "Ce2O3", "space_group": "P-3m1", "property": "relaxed structure and formation energy", "method": {"name": "r²SCAN+U (U = 1 eV on Ce)", "program": "dft", "known_error": "On oxides and halides of Ce and uranium in our tests, it missed measured formation enthalpies by 0.04 eV per atom on average."}, "notes": ["A learned potential took the relaxation's first steps, and DFT finished it. No distortion of lower symmetry was looked for, except any that an order of spins or orbitals brings, so the crystal may be unstable against one.", "The hull is built from a list of measured and predicted phases of these elements, in the same method. Most of those were relaxed by a learned potential and then loosely by DFT, which in a few left the potential's cell as it was.", "The energies of the metals with a U, and of O₂, F₂ and Cl₂, each have a shift that is fitted to measured formation enthalpies.", "A label such as O1 counts that element's sites, in the structure's order.", "The formation energy is relative to Ce's fitted energy and O₂'s fitted energy.", "A real form can lie above another if it is made at high pressure or temperature. DFT can also misrank two forms, as r²SCAN puts rutile above anatase, and hcp Co above bcc.", "The electrons with a U may settle in several states, and this is the lowest that a search found in this cell. The moment on Ce is the spin alone, without the orbital moment, which opposes the spin and is usually larger.", "In our tests on UO₂, CeO₂ and CeF₃, the gap in r²SCAN+U was about 1 to 3 eV too narrow (against the measured gaps in Chen and Kaltsoyannis, J. Phys. Chem. C 126, 11426, 2022; Lukens et al., Chemical Science, 2023; and Itoh et al., Journal of Luminescence, 2009).", "r²SCAN+U can choose the wrong magnetic order, or give one to a crystal that really has none."], "values": {"formation_energy_eV_per_atom": -3.771, "energy_above_hull_meV_per_atom": 24, "band_gap_eV": 1.33, "gap_is_direct": true, "least_direct_gap_eV": 1.33, "density_g_per_cm3": 6.87, "volume_Å3_per_atom": 15.86, "magnetic_order": "antiferromagnetic", "kind_of_order_is_decided_in_this_method": true, "net_moment_μB_per_formula_unit": 0.0, "dimensions_of_bonding": 3, "is_polar": false, "nearest_neighbours_Å": {"Ce–O": 2.33}, "neighbours": {"Ce": "7 O (3 at 2.33, 1 at 2.44 and 3 at 2.69 Å)", "O1": "6 Ce at 2.69 Å", "O2": "4 Ce (3 at 2.33 and 1 at 2.44 Å)"}, "shortest_distances_of_other_pairs_Å": {"Ce–Ce": 3.74}, "lowest_mixture_of_other_formulas": [{"formula": "Ce7O12", "space_group": "R-3", "share_of_atoms": 0.76, "formation_energy_eV_per_atom": -3.819, "structure_is_from": "the Materials Project"}, {"formula": "CeO", "space_group": "Fm-3m", "share_of_atoms": 0.24, "formation_energy_eV_per_atom": -3.167, "structure_is_from": "the Materials Project"}], "energy_above_that_mixture_meV_per_atom": -108}, "measured": ["The measured enthalpy of formation is −3.731 eV per atom, at 298 K, by combustion calorimetry, taken here to be of the form with space group P-3m1 (assessed by Konings et al., Journal of Physical and Chemical Reference Data, 2014).", "The measured optical gap is 2.4 eV, at an unstated temperature, on a single crystal, taken here to be of the form with space group P-3m1 (quoted by Boust et al., arXiv:2110.00400, 2021).", "The measured magnetic order is antiferromagnetic, at about 2 K, by muon spin rotation and neutrons, on a polycrystal (Cote et al., arXiv:2303.11878, 2023).", "The measured Néel temperature is 6.2 K, by heat capacity, on a polycrystal (Cote et al., arXiv:2303.11878, 2023).", "The measured effective moment of the f ion is 2.4 μB, fitted from 100 to 400 K, from a Curie–Weiss fit, on a polycrystal (Cote et al., arXiv:2303.11878, 2023).", "The measured bulk modulus is 111 GPa (quoted by Ibáñez et al., arXiv:2005.12956, 2020).", "The measured heat capacity is 22.92 J/(K·mol of atoms), at 298 K (quoted by the CRC Handbook of Chemistry and Physics, 2000).", "The measured standard entropy is 29.62 J/(K·mol of atoms), at 298 K (assessed by Konings et al., Journal of Physical and Chemical Reference Data, 2014).", "A measured enthalpy of formation is usually for about 298 K, and from the elements in their standard states. It includes zero-point motion and the heat that the compound and its elements take up from 0 K, which a calculated formation energy leaves out.", "A real order can be non-collinear, or repeat over a longer distance than any of the few arrangements that are calculated.", "Measured: band gap 2.4 eV (optical measurement).", "Measured: band gap 2.4 eV.", "Measured: density 6.9 g/cm³ (288 to 298 K).", "Measured: density 6.86 g/cm³ (trigonal).", "Measured: density 6.87 g/cm³.", "Measured: formation enthalpy -3.757 eV/atom (powder, 298.15 K, solution calorimetry in HCl).", "Measured: formation enthalpy -1804 kJ/mol.", "Measured: formation enthalpy -3.737 eV/atom (298 K).", "Measured on Ce2O3 (P321): volume 15.80 Å³/atom (diffraction)."], "structure": {"cell": {"a": 3.877, "c": 6.091}, "sites": [["Ce", "2d", "1/3", "2/3", 0.2458], ["O", "1a", 0, 0, 0], ["O", "2d", "1/3", "2/3", 0.6457]], "relaxed_in": "r²SCAN+U (U = 1 eV on Ce)", "before_relaxation": {"source": "a calculated one from the Materials Project", "space_group": "P-3m1", "cell": {"a": 3.871, "c": 5.896}, "sites": [["Ce", "2d", "1/3", "2/3", 0.2387], ["O", "1a", 0, 0, 0], ["O", "2d", "1/3", "2/3", 0.6489]]}}, "notes_on_the_results": {"notes": ["Through its 7 O, Ce shares edges with 12 Ce, and corners with 3 Ce.", "The crystal lies 24 meV per atom above another structure of this formula, one from the Materials Project in space group Ia-3. That structure has a formation energy of −3.795 eV per atom and 17.7 Å³ per atom, and is listed with 40 atoms in its primitive cell. On its own mesh of k-points, that structure's gap is 0.8 eV in r²SCAN+U (a full calculation may find another magnetic order, and a gap that differs by about 1 eV). The Materials Project or the COD lists a sample in that space group.", "By learned potentials' estimate, a mixture with Ce₁₆O₂₇ (from the Materials Project, space group P1), which is not calculated here, lies about 10 meV per atom below the lowest calculated mixture of competing phases. Such an estimate is often off by about 10 meV per atom. The estimate rests on a structure that a learned potential relaxed, and DFT didn't.", "The relaxed crystal is itself among the listed phases, one from the Materials Project, and the Materials Project or the COD lists a sample in its space group.", "Occupations of the f shells' natural orbitals, out of 1 for each spin, with U = 1 eV on Ce: Ce, majority 0.98, 0.04, 0.02 × 2, 0.01 × 3 and minority 0.03, 0.02 × 2, 0.01 × 4.", "The band gap is direct, at K."]}, "run_times": {"relaxation_and_ground_state": ["r²SCAN+U single point, 19 runs: from 4 s (5 atoms, 75 k-points, spin-polarised, light settings) to 2.2 min (5 atoms, 144 k-points, spin-polarised) on 4 vCPUs, summing to 13 min.", "r²SCAN+U search for the lowest filling of the orbitals, 2 runs (5 atoms, 36 k-points, spin-polarised, light settings): 3 to 32 s each on 4 vCPUs (AMD EPYC).", "r²SCAN+U relaxation (5 atoms, 288 k-points, spin-polarised, 8 steps): 94 s on 4 vCPUs (Intel Xeon).", "r²SCAN+U single point with band energies, 2 runs (5 atoms, 576 k-points, spin-polarised): 16 s (bands at 11 k-points) and 21 s (bands at 100 k-points) on 4 vCPUs (AMD EPYC).", "Together these used 63 vCPU-minutes."]}}